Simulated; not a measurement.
{"film": "amorphous In–Ga–Zn oxide (In:Ga:Zn = 3:2:1)", "defect": "one H in an oxygen vacancy", "method": "Plane-wave PAW DFT in VASP 6.6.1, with the potentials In_d, Ga_d_GW, Zn, O and H, at 450 eV, in a periodic amorphous cell of about 72 metal atoms, made self-consistent at the one k-point (¼, ¼, ¼). Each run begins with a rough one in PBEsol, which in a charged cell gives a BRMIX warning, as it starts from neutral atoms. Every run is a single point at a structure that r²SCAN relaxed in our DFT code, in a cell that a learned potential had quenched. A defect's structure is a minimum from a search about one site. It needn't be the lowest there, nor its charge the stable one. The cell has one defect for about 100 O, and a uniform background cancels any charge. Its O are matched to the perfect film's by the least movement, which also names any vacant site, and a distance from the defect is from the nearest of that site and its H. r²SCAN and LAK are meta-GGAs, and HSE06 is a screened hybrid. A hyperfine coupling, as ESR or ENDOR sees it, is between the cell's one unpaired electron and a nucleus, with the atoms at rest, scalar relativity and no spin–orbit coupling. It has an isotropic (Fermi contact) part and a dipolar one, and its principal values include both. The core's polarisation is included for O, and left out for the metals. The nuclear g-factors are 5.586 for ¹H, −0.758 for ¹⁷O, 1.231 for ¹¹⁵In, 1.344 for ⁶⁹Ga and 0.350 for ⁶⁷Zn, from PySCF's table. An atom's spin is that within its own sphere, so the atoms' spins add up to less than one, and H's small sphere holds only about 37% of a neutral H atom's. The spread is the share of the atoms over which the spin lies, by the participation ratio of their spins' sizes. The pattern's standard deviation is that in field of all the ESR lines together, resolved splittings included, from the couplings of all the cell's In, Ga and H, taken as those isotopes, over all directions, at a g of 2 and in a much greater field. It isn't one line's width, and where one nucleus gives most of it, ESR may see separate lines. In, Ga and Zn count as bonded to O within 2.65, 2.35 and 2.5 Å, and to H within 2.45, 2.2 and 2.25, and H to O within 1.3.", "film's_making": "The film is modelled by 8 cubic, periodic and stoichiometric cells of 174 atoms, with no surface and no hydrogen of their own. A learned potential cooled each from a melt, at 10 K/ps from 1,900 to 700 K, at no pressure. r²SCAN relaxed the cells to zero pressure, though a cube keeps a shear stress of about 1 GPa, and aged them: it put a vacancy (neutral, and +2) or a proton at each O, or a hydride beside each metal atom, relaxed, undid that and relaxed again, and kept any form that was over 0.04 eV lower with no O–O or metal–metal bond. A wider search can still find lower ones. A sputtered or ALD film isn't made so, and its structure may differ.", "known_errors": "Such a form is almost never the stable one, and many sites have none. Of about 2,100, 99% lay over the mean of the two neighbouring charges in HSE06, and a neutral H atom by 1.7 to 3.2 eV. In eight small radicals in r²SCAN, each element's largest principal values were on average within 3% of those of PySCF with all electrons. In another, whose spin lies in a p orbital of O, r²SCAN's isotropic part there was 50% too large, and HSE06's 4%. At a Zn with spin in its d shell, the core's term that is left out can exceed the isotropic coupling. In six defects' cells in r²SCAN, four k-points moved the largest isotropic coupling by at most 3%, though in three the gap closed, so a larger cell, which wasn't tried, might not hold the electron so. LAK's and HSE06's values are at r²SCAN's structure, and would differ at their own. No second code has repeated a film.", "lab_check": "Against the largest principal values at ten nuclei, of interstitial Zn in ZnSe, H in CaF₂, muonium in MgO and the radicals ZnH, GaO and InO, HSE06's median miss was 5%, with eight within 30%, which passes our bars of 15% and three quarters. r²SCAN's was 5%, and LAK's 6%. But the only Ga and In among them, in GaO and InO, were 46 and 68% too small in HSE06, 30 and 44% in r²SCAN, and 10 and 12% in LAK. We found no measured coupling of a vacancy, or in a film.", "series": "Hyperfine couplings: single H atoms in oxygen vacancies in amorphous In–Ga–Zn oxide (In:Ga:Zn = 3:2:1)", "cell": {"name": "cell 5, site 73", "atoms_with_no_defect": "In36 Ga24 Zn12 O102", "side_Å": 12.98, "film's_density_g/cm³": 6.15}, "charge": "0", "hydrogen_is": "H on metal", "metals_about_the_vacant_site_in_the_perfect_film": "In2Ga", "atoms_within_4_Å_of_the_defect_or_described_below,_by_their_numbers_in_this_cell,_xyz_in_Å": "the vacant site: 0.03 0.11 0.08; H 173: 0.00 0.00 0.00; Ga 42: 0.05 -1.72 -0.37; In 27: 0.38 1.45 -1.33; In 1: -0.68 0.19 2.24; O 96: -2.35 -0.01 0.98; O 92: 1.68 -2.11 0.39; O 117: 1.90 2.20 0.09; O 141: -0.08 -1.81 -2.19; O 76: 2.05 0.37 -2.04; O 163: 1.42 -0.24 2.79; O 168: -1.53 2.46 -1.20; O 145: -0.53 -2.00 2.45; O 88: -0.88 0.83 -2.99; Zn 62: -2.70 -1.92 0.17; Ga 40: -1.59 -0.87 -2.79; Ga 53: 1.33 -2.05 2.26; O 124: 0.15 2.27 2.65; In 4: -3.01 1.94 0.05; In 2: 2.20 1.91 2.27; O 159: -2.91 -1.45 -1.71; In 12: 3.61 1.00 -0.75; In 28: 3.48 -2.94 -0.36", "about_this_form": ["In r²SCAN this form's highest filled level lies over the conduction edge or within 0.3 eV of it, so in a larger cell the band may take its electrons."], "electrons": "one more than O²⁻, OH⁻, H⁻ and H₂ need", "spin's_spread": {"r²SCAN": 0.031, "LAK": 0.03, "HSE06": 0.028}, "atom_with_the_most_spin_in_its_sphere": {"r²SCAN": "Ga 42", "LAK": "Ga 42", "HSE06": "Ga 42"}, "nuclei,_which_are_any_H_and_the_atoms_with_the_most_spin_or_contact_density": [{"nucleus": "¹H of atom 173", "neighbours_(and_how_many_O_each_metal_has)": "Ga at 1.76 Å (2 O), In at 2.00 Å (5 O), In at 2.35 Å (5 O); nearest O at 2.55 and 2.72 Å", "spin_in_s,_p_and_d": {"r²SCAN": "0.021 0.001 0.000", "LAK": "0.018 0.001 0.000", "HSE06": "0.020 0.001 0.000"}, "isotropic_coupling_MHz": {"r²SCAN": 85.4, "LAK": 71.9, "HSE06": 77.1}, "principal_values_MHz": {"r²SCAN": [80.3, 81.1, 94.8], "LAK": [66.4, 67.1, 82.1], "HSE06": [71.7, 72.4, 87.1]}}, {"nucleus": "⁶⁹Ga of atom 42", "neighbours": "O at 1.83 and 1.83 Å; H at 1.76 Å; nearest metal Zn at 2.81 Å", "from_the_defect_Å": 1.76, "in_the_perfect_film": "O at 1.81, 1.83, 1.84 and 1.87 Å; nearest metal In at 2.87 Å", "moved_from_there_Å": 1.32, "spin_in_s,_p_and_d": {"r²SCAN": "0.152 0.116 0.004", "LAK": "0.162 0.119 0.002", "HSE06": "0.161 0.121 0.006"}, "isotropic_coupling_MHz": {"r²SCAN": 3009, "LAK": 3236, "HSE06": 3152}, "principal_values_MHz": {"r²SCAN": [2933, 2940, 3155], "LAK": [3155, 3160, 3393], "HSE06": [3072, 3078, 3306]}}, {"nucleus": "¹⁷O of atom 141", "neighbours_(and_how_many_O_each_metal_has)": "Ga at 1.83 Å (2 O), Ga at 1.87 Å (4 O), Ga at 1.90 Å (5 O)", "from_the_defect_Å": 2.84, "in_the_perfect_film": "Ga at 1.83 Å (4 O), Ga at 1.88 Å (5 O), Ga at 1.89 Å (4 O)", "moved_from_there_Å": 0.14, "spin_in_s,_p_and_d": {"r²SCAN": "0.007 0.061 0.000", "LAK": "0.007 0.067 0.000", "HSE06": "0.007 0.060 0.000"}, "isotropic_coupling_MHz": {"r²SCAN": -60.4, "LAK": -63.5, "HSE06": -60.0}, "principal_values_MHz": {"r²SCAN": [-47.2, -47.8, -86.3], "LAK": [-50.3, -50.7, -89.5], "HSE06": [-46.9, -47.5, -85.7]}}, {"nucleus": "⁶⁷Zn of atom 62", "neighbours": "O at 1.94, 2.04, 2.10 and 2.10 Å; nearest metal Ga at 2.81 Å", "from_the_defect_Å": 3.31, "in_the_perfect_film": "O at 1.92, 2.03, 2.06 and 2.07 Å; nearest metal In at 3.08 Å", "moved_from_there_Å": 0.13, "spin_in_s,_p_and_d": {"r²SCAN": "0.012 0.016 0.019", "LAK": "0.011 0.016 0.018", "HSE06": "0.014 0.018 0.016"}, "isotropic_coupling_MHz": {"r²SCAN": 55.1, "LAK": 47.4, "HSE06": 59.3}, "principal_values_MHz": {"r²SCAN": [49.0, 50.5, 65.7], "LAK": [41.1, 42.6, 58.6], "HSE06": [53.4, 54.7, 70.0]}}, {"nucleus": "¹⁷O of atom 92", "neighbours_(and_how_many_O_each_metal_has)": "Ga at 1.83 Å (2 O), Ga at 1.90 Å (4 O), In at 2.12 Å (5 O)", "from_the_defect_Å": 2.72, "in_the_perfect_film": "Ga at 1.81 Å (4 O), Ga at 1.89 Å (4 O), In at 2.08 Å (5 O)", "moved_from_there_Å": 0.16, "spin_in_s,_p_and_d": {"r²SCAN": "0.005 0.038 0.000", "LAK": "0.005 0.041 0.000", "HSE06": "0.005 0.037 0.000"}, "isotropic_coupling_MHz": {"r²SCAN": -41.6, "LAK": -42.1, "HSE06": -40.6}, "principal_values_MHz": {"r²SCAN": [-33.2, -33.7, -58.0], "LAK": [-33.6, -34.1, -58.5], "HSE06": [-32.1, -32.7, -57.1]}}, {"nucleus": "¹¹⁵In of atom 27", "neighbours": "O at 2.11, 2.16, 2.17, 2.18 and 2.21 Å; H at 2.00 Å; nearest metal Ga at 3.06 Å", "from_the_defect_Å": 1.97, "in_the_perfect_film": "O at 2.08, 2.12, 2.13, 2.18, 2.20 and 2.31 Å; nearest metal Ga at 2.87 Å", "moved_from_there_Å": 0.28, "spin_in_s,_p_and_d": {"r²SCAN": "0.007 0.011 0.005", "LAK": "0.007 0.012 0.004", "HSE06": "0.009 0.012 0.004"}, "isotropic_coupling_MHz": {"r²SCAN": 219, "LAK": 207, "HSE06": 229}, "principal_values_MHz": {"r²SCAN": [204, 206, 247], "LAK": [192, 193, 235], "HSE06": [214, 215, 259]}}, {"nucleus": "¹¹⁵In of atom 28", "neighbours": "O at 2.03, 2.12, 2.13, 2.18 and 2.29 Å; nearest metal Ga at 3.13 Å", "from_the_defect_Å": 4.57, "in_the_perfect_film": "O at 2.05, 2.08, 2.14, 2.20 and 2.20 Å; nearest metal Ga at 3.05 Å", "moved_from_there_Å": 0.2, "spin_in_s,_p_and_d": {"r²SCAN": "0.003 0.002 0.001", "LAK": "0.003 0.002 0.001", "HSE06": "0.003 0.002 0.001"}, "isotropic_coupling_MHz": {"r²SCAN": 109, "LAK": 87, "HSE06": 87}, "principal_values_MHz": {"r²SCAN": [106, 106, 115], "LAK": [84, 84, 93], "HSE06": [84, 85, 93]}}], "ESR_pattern's_standard_deviation_mT": {"whole": {"r²SCAN": 123.1, "LAK": 131.5, "HSE06": 128.6}, "without_the_nucleus_that_adds_most": {"r²SCAN": 26.5, "LAK": 24.0, "HSE06": 26.0}}, "run_times": ["r²SCAN single point with spin, and hyperfine couplings, in VASP (174 atoms): 1,654 s on 16 vCPUs (Intel Xeon).", "LAK single point with spin, and hyperfine couplings, in VASP (174 atoms): 1,710 s on 16 vCPUs (Intel Xeon).", "HSE06 single point with spin, and hyperfine couplings, in VASP (174 atoms): 3,682 s on 32 vCPUs (Intel Xeon)."]}